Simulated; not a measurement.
{"material": "amorphous SiO₂/largely crystalline HfO₂ with an oxide layer of 75% Ge and 25% Y", "family": "dipole layers between amorphous silica and largely crystalline hafnia", "design": {"dopant": "Ge", "codopant": "Y", "share": 25}, "added_cations_1e14_per_cm2": {"Ge": 5.44, "Y": 1.81}, "method": "Learned potentials made this structure. NEP89 quenched the two films, and PET-MAD relaxed them, and then, with every mass set to 25 u, melted the middle of the stack at 5000 K, held it at 3200 K for 4.5 ps, cooled it to 1400 K in 9 ps and then to 100 K, and relaxed it. r²SCAN at 500 eV (PAW, Γ point, dipole correction) then relaxed it for up to 12 steps, towards 0.12 eV/Å. Atoms tagged 0 stayed where the potentials put them, and those tagged 2 moved as one body. The undoped stacks' and crystalline oxides' values were calculated beforehand in the DFT code, with the same PAW files. A threshold shift is the vacuum step of a blank, which is the same stack with a layer of HfO₂, less this stack's.", "check_against_measurements": "This method missed its check: for six elements, differences between mean shifts were 0.32 V off, where 0.25 was allowed and predicting no change gives 0.44. That supports a large change's direction, and not its size. The other quantities are unchecked. No measured shift was compared for Ge. Measured with Y alone, in other stacks: −0.14 V for 0.1 nm of its oxide, and −0.22 V for 0.7 nm (Zheng et al., IEEE Transactions on Electron Devices, 2022).", "limits": "There is no silicon channel, gate metal or fixed charge, and the layer was put at the interface by hand. The potentials have no explicit long-range electrostatics. PET-MAD's energies favour large dipoles more than r²SCAN's do, so it probably exaggerates differences between layers. The slab's free faces can set its gap. The melt's height is fixed by an assumed volume for each oxide, which the added thickness mostly repeats.", "note": "This is one small glass. Its step scatters from glass to glass by 0.6 to 1.2 V, depending on the layer, so only the mean of many is a prediction. A state's shares are as the DFT code divides it among the atoms, and another division would give other shares.", "zero_of_the_shifts": "The blank only adds HfO₂ to HfO₂, which should shift nothing, yet its vacuum step lies 0.26 ± 0.05 V from that of the stack with no layer, for an unknown cause. So the zero of these shifts is unsure by about that much, and those from the blank were mostly more negative than the measured ones. This layer's mean shift is negative from the blank and positive from the stack with no layer, so the calculation doesn't show which way it moves a threshold.", "threshold_shift_of_all_cells_V": {"mean": -0.084, "standard_error": 0.071, "cells": 126, "mean_from_the_stack_with_no_layer": 0.177}, "r2SCAN": {"vacuum_step_hafnia_less_silica_eV": -1.628, "slab_gap_eV": 3.929, "highest_filled_state_shares": {"O": 0.95, "Si": 0.03, "Hf": 0.0, "Ge": 0.01, "Y": 0.02}, "lowest_empty_state_shares": {"O": 0.4, "Si": 0.0, "Hf": 0.59, "Ge": 0.01, "Y": 0.0}, "threshold_shift_V": 0.239, "largest_force_left_eV_per_angstrom": 0.591, "dopants": {"Ge": {"effective_coordination_number": 4.4, "oxygen_bond_angstrom": 1.808, "share_of_its_oxygens_on_Si": 0.17, "share_of_its_oxygens_on_Hf": 0.74}, "Y": {"effective_coordination_number": 4.42, "oxygen_bond_angstrom": 2.195, "share_of_its_oxygens_on_Si": 0.7, "share_of_its_oxygens_on_Hf": 0.5}}, "Si_O_Si_bridges": 41, "oxygens_on_one_Si": 14, "O_O_bonds": 0}, "structure_from_the_learned_potentials": {"cell_angstrom": [10.5, 10.5, 29.0], "elements": "O O O Si O O Si Si O O O O O O Si O O Si Si O O O Si O O Si Si Si Si O O O Si Si O O O O O O O O O Si O Si O O O O O O Si Si Si O Si O Si O Si O O Si O Si Si O O O O O O O Hf O O O Hf O O O Hf O O O O Hf Hf Hf O Hf Hf Hf O Hf Hf O Hf O Hf Hf O O O Hf Hf O O O O O Hf O O O Hf O O O Hf Hf O Hf O Hf Hf O O O O O O O O O Hf O O O O O O O O Ge O O Ge O O O O Ge O O O Ge O O Ge Y Y O O O Ge", "tags": "00101011101100111000011000001111010101111000110011001100011111110000110021212221121112122211212111211121221221111212221222212111111222112222121211111111111111111111111", "positions_angstrom": [[1.993, 1.491, 8.874], [4.124, 2.274, 7.477], [8.658, 9.909, 15.266], [9.264, 4.665, 5.952], [8.084, 0.015, 10.524], [5.684, 2.677, 5.445], [4.65, 10.07, 9.529], [1.616, 5.756, 11.23], [8.604, 2.353, 9.37], [8.797, 4.752, 7.507], [5.386, 1.129, 16.073], [8.53, 7.295, 16.057], [2.145, 7.383, 7.937], [10.11, 0.345, 8.629], [6.934, 4.312, 11.371], [6.518, 8.871, 16.371], [3.682, 3.316, 9.741], [0.971, 0.713, 7.866], [4.201, 2.12, 5.871], [4.209, 0.537, 5.509], [8.827, 8.846, 5.962], [3.636, 1.878, 12.077], [8.554, 0.675, 9.088], [0.707, 1.694, 6.583], [6.186, 9.282, 5.941], [2.077, 8.446, 6.704], [9.853, 7.606, 6.272], [4.667, 9.713, 6.33], [4.494, 2.373, 10.828], [1.891, 9.083, 12.415], [8.095, 3.811, 12.422], [5.777, 3.219, 11.318], [0.854, 7.152, 8.901], [8.087, 3.459, 14.036], [7.365, 2.613, 7.576], [0.778, 5.818, 9.802], [4.688, 10.034, 7.918], [3.276, 9.485, 10.177], [8.539, 4.702, 14.995], [0.91, 8.38, 10.004], [2.951, 6.376, 14.379], [10.065, 7.369, 7.898], [2.804, 2.816, 5.298], [7.881, 3.848, 8.494], [4.957, 1.094, 9.956], [6.905, 9.667, 11.309], [1.689, 9.894, 7.309], [1.978, 3.761, 7.575], [0.641, 2.952, 18.72], [6.408, 5.721, 11.982], [3.549, 8.567, 6.029], [7.71, 10.076, 7.965], [1.774, 9.91, 13.786], [9.004, 6.258, 14.921], [2.926, 2.761, 8.444], [8.186, 3.61, 5.279], [1.425, 3.113, 6.19], [5.834, 9.21, 10.171], [6.93, 7.015, 12.796], [7.387, 8.198, 11.826], [2.245, 8.509, 10.935], [8.326, 6.744, 13.554], [6.279, 10.346, 12.641], [8.148, 8.845, 16.36], [9.304, 6.249, 5.536], [7.235, 2.443, 5.954], [7.643, 9.903, 6.355], [7.726, 0.898, 5.663], [7.336, 4.636, 9.778], [0.772, 6.13, 12.596], [0.268, 4.088, 5.619], [0.856, 7.983, 5.72], [8.318, 4.843, 23.668], [9.432, 8.505, 20.083], [1.773, 3.09, 23.292], [1.532, 8.264, 20.072], [8.315, 1.344, 23.664], [0.302, 10.091, 21.907], [9.688, 8.34, 22.194], [4.099, 1.334, 19.993], [9.835, 6.747, 18.388], [0.3, 3.092, 21.905], [5.52, 8.232, 18.188], [0.878, 0.736, 13.504], [9.432, 4.869, 20.118], [3.025, 10.098, 21.709], [4.142, 8.431, 19.982], [1.774, 10.091, 23.294], [1.774, 6.59, 23.288], [7.025, 6.591, 23.296], [6.889, 1.667, 19.362], [2.526, 3.123, 19.628], [4.44, 8.343, 22.191], [2.689, 10.011, 19.682], [3.068, 8.343, 23.66], [7.835, 10.078, 19.569], [8.109, 6.571, 19.591], [6.895, 8.242, 19.848], [7.021, 3.09, 23.293], [0.93, 9.375, 15.138], [8.155, 3.235, 19.517], [0.08, 4.82, 18.095], [0.625, 1.342, 23.72], [6.733, 6.593, 18.025], [3.068, 4.84, 23.659], [9.688, 1.341, 22.193], [10.095, 0.848, 15.322], [5.877, 8.345, 23.721], [5.55, 3.09, 21.903], [3.583, 10.138, 17.833], [9.373, 1.201, 19.933], [1.586, 1.197, 19.879], [5.157, 1.366, 18.224], [3.027, 6.593, 21.705], [5.686, 7.413, 13.893], [5.553, 6.593, 21.906], [4.435, 1.34, 22.193], [0.627, 4.844, 23.718], [8.689, 9.222, 17.867], [8.276, 10.091, 21.71], [7.023, 10.091, 23.293], [9.686, 4.842, 22.193], [8.318, 8.341, 23.666], [5.43, 5.044, 18.216], [0.627, 8.338, 23.719], [2.8, 6.657, 19.611], [2.459, 9.119, 16.479], [5.885, 3.222, 17.372], [1.576, 4.554, 16.794], [1.609, 5.058, 19.541], [6.862, 4.77, 19.687], [8.275, 6.591, 21.71], [0.302, 6.59, 21.899], [5.876, 4.841, 23.718], [6.07, 10.125, 18.545], [4.128, 4.717, 19.908], [4.439, 4.841, 22.189], [5.874, 1.34, 23.719], [3.021, 3.087, 21.706], [3.067, 1.343, 23.669], [4.169, 6.625, 18.185], [8.272, 3.095, 21.709], [0.116, 6.297, 15.148], [5.554, 10.092, 21.9], [3.344, 2.729, 17.82], [5.394, 2.882, 15.656], [9.639, 1.207, 17.241], [9.085, 2.237, 14.358], [0.172, 1.216, 18.653], [6.527, 3.114, 14.384], [5.208, 5.326, 16.032], [4.169, 8.087, 16.079], [0.882, 9.961, 18.263], [2.309, 3.095, 16.164], [1.467, 1.579, 16.068], [2.752, 6.956, 11.104], [8.838, 3.942, 17.813], [4.531, 6.618, 15.104], [3.233, 9.993, 14.528], [1.435, 3.855, 14.361], [0.214, 8.288, 18.768], [5.494, 9.91, 14.574], [1.788, 2.58, 12.641], [3.755, 3.166, 15.12], [2.036, 4.26, 11.462], [1.699, 7.665, 17.694], [1.381, 5.595, 14.164]]}, "structure_after_r2SCAN": {"cell_angstrom": [10.5, 10.5, 29.0], "elements": "O O O Si O O Si Si O O O O O O Si O O Si Si O O O Si O O Si Si Si Si O O O Si Si O O O O O O O O O Si O Si O O O O O O Si Si Si O Si O Si O Si O O Si O Si Si O O O O O O O Hf O O O Hf O O O Hf O O O O Hf Hf Hf O Hf Hf Hf O Hf Hf O Hf O Hf Hf O O O Hf Hf O O O O O Hf O O O Hf O O O Hf Hf O Hf O Hf Hf O O O O O O O O O Hf O O O O O O O O Ge O O Ge O O O O Ge O O O Ge O O Ge Y Y O O O Ge", "tags": "00101011101100111000011000001111010101111000110011001100011111110000110021212221121112122211212111211121221221111212221222212111111222112222121211111111111111111111111", "positions_angstrom": [[1.993, 1.491, 8.874], [4.124, 2.274, 7.477], [8.771, 10.178, 14.922], [9.264, 4.665, 5.952], [8.107, 0.122, 10.466], [5.684, 2.677, 5.445], [4.684, 10.141, 9.511], [1.755, 5.946, 11.347], [8.664, 2.429, 9.334], [8.797, 4.752, 7.507], [5.591, 1.264, 15.838], [8.74, 7.543, 15.687], [2.145, 7.383, 7.937], [10.11, 0.345, 8.629], [6.907, 4.409, 11.26], [6.708, 9.064, 16.09], [3.66, 3.322, 9.732], [0.971, 0.713, 7.866], [4.201, 2.12, 5.871], [4.209, 0.537, 5.509], [8.827, 8.846, 5.962], [3.555, 1.889, 11.962], [8.562, 0.727, 9.032], [0.707, 1.694, 6.583], [6.186, 9.282, 5.941], [2.077, 8.446, 6.704], [9.853, 7.606, 6.272], [4.667, 9.713, 6.33], [4.52, 2.406, 10.805], [1.756, 9.334, 12.255], [8.187, 3.944, 12.162], [5.756, 3.308, 11.303], [0.854, 7.152, 8.901], [8.178, 3.599, 13.768], [7.365, 2.613, 7.576], [0.864, 5.896, 9.923], [4.688, 10.034, 7.918], [3.274, 9.651, 10.13], [8.378, 4.861, 14.766], [0.899, 8.467, 9.906], [3.069, 6.445, 14.147], [10.065, 7.369, 7.898], [2.804, 2.816, 5.298], [7.881, 3.848, 8.494], [5.053, 1.16, 9.923], [6.952, 9.732, 11.202], [1.689, 9.894, 7.309], [1.978, 3.761, 7.575], [0.89, 3.318, 18.252], [6.451, 5.829, 11.873], [3.549, 8.567, 6.029], [7.71, 10.076, 7.965], [1.824, 10.159, 13.605], [9.082, 6.319, 14.712], [2.926, 2.761, 8.444], [8.186, 3.61, 5.279], [1.425, 3.113, 6.19], [5.847, 9.234, 10.119], [7.088, 7.106, 12.63], [7.528, 8.295, 11.668], [2.204, 8.697, 10.842], [8.542, 6.805, 13.279], [6.321, 10.443, 12.492], [8.332, 9.073, 16.011], [9.304, 6.249, 5.536], [7.235, 2.443, 5.954], [7.643, 9.903, 6.355], [7.726, 0.898, 5.663], [7.232, 4.694, 9.665], [0.84, 6.089, 12.717], [0.268, 4.088, 5.619], [0.856, 7.983, 5.72], [8.612, 5.112, 23.267], [9.74, 8.818, 19.701], [2.068, 3.359, 22.891], [1.83, 8.548, 19.719], [8.61, 1.613, 23.262], [0.597, 10.36, 21.506], [9.983, 8.609, 21.792], [4.392, 1.563, 19.643], [10.101, 7.04, 18.022], [0.595, 3.361, 21.504], [5.826, 8.474, 17.936], [1.015, 1.038, 13.387], [9.745, 5.134, 19.726], [3.32, 10.367, 21.308], [4.43, 8.699, 19.619], [2.069, 10.36, 22.893], [2.069, 6.859, 22.887], [7.32, 6.86, 22.895], [7.249, 1.946, 18.994], [2.776, 3.459, 19.226], [4.735, 8.612, 21.789], [2.965, 10.314, 19.315], [3.363, 8.612, 23.259], [8.178, 10.369, 19.178], [8.385, 6.758, 19.191], [7.226, 8.473, 19.481], [7.316, 3.359, 22.892], [0.999, 9.618, 14.95], [8.59, 3.481, 19.059], [0.402, 5.204, 17.487], [0.92, 1.611, 23.319], [7.006, 6.811, 17.657], [3.363, 5.109, 23.257], [9.983, 1.61, 21.792], [10.194, 1.073, 15.069], [6.172, 8.614, 23.319], [5.845, 3.359, 21.501], [3.872, 10.33, 17.503], [9.741, 1.492, 19.542], [1.892, 1.525, 19.391], [5.498, 1.607, 17.941], [3.321, 6.862, 21.303], [5.87, 7.545, 13.706], [5.847, 6.862, 21.505], [4.73, 1.609, 21.792], [0.922, 5.113, 23.317], [8.94, 9.478, 17.469], [8.571, 10.36, 21.308], [7.318, 10.36, 22.891], [9.981, 5.11, 21.792], [8.613, 8.61, 23.265], [5.717, 5.26, 17.838], [0.922, 8.607, 23.318], [3.086, 6.944, 19.207], [2.633, 9.4, 16.196], [6.198, 3.427, 17.004], [2.032, 4.801, 16.247], [1.894, 5.373, 19.007], [7.192, 4.948, 19.272], [8.569, 6.86, 21.309], [0.597, 6.86, 21.497], [6.171, 5.11, 23.316], [6.38, 10.378, 18.256], [4.399, 4.975, 19.529], [4.734, 5.11, 21.787], [6.169, 1.61, 23.318], [3.316, 3.356, 21.304], [3.362, 1.612, 23.267], [4.478, 6.886, 17.818], [8.567, 3.364, 21.307], [0.134, 6.021, 15.22], [5.849, 10.361, 21.499], [3.629, 2.986, 17.471], [5.596, 2.992, 15.361], [9.725, 1.524, 16.954], [9.304, 2.502, 14.071], [0.512, 1.543, 18.153], [6.677, 3.064, 14.038], [5.376, 5.476, 15.726], [4.292, 8.303, 15.687], [1.147, 10.194, 17.875], [2.573, 3.15, 15.818], [1.645, 1.66, 16.106], [2.774, 7.212, 11.161], [9.141, 4.375, 17.362], [4.642, 6.765, 14.844], [3.302, 10.216, 14.283], [1.581, 3.696, 14.12], [0.508, 8.542, 18.435], [5.559, 10.031, 14.391], [1.672, 2.747, 12.12], [3.986, 3.212, 14.77], [2.517, 4.578, 11.542], [1.958, 7.845, 17.359], [1.578, 5.475, 14.254]]}, "run_times": ["melt and quench of 2 cells with the learned potential PET-MAD, 64 runs (167 atoms): 2,322 to 6,673 s each on 4 vCPUs (AMD EPYC, Intel Xeon).", "r²SCAN relaxation, 127 runs (167 atoms): 107 to 737 s each on 16 vCPUs (AMD EPYC, Intel Xeon).", "HSE06 single point, 4 runs (167 atoms): 471 to 529 s each on 16 vCPUs (AMD EPYC)."]}